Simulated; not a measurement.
{"property": "hyperfine couplings of a paramagnetic defect, as ESR and ENDOR would see them", "host": "polar orthorhombic HfO₂", "formula": "HfO2", "defect": "C on a site of O next to C on a site of O", "symbol": "C_O–C_O", "charge": 1, "spin_S": "1/2", "lies_on": "site 2 of O's 2 kinds (4 Hf at a mean 2.18 Å in the crystal) and site 2 of O's 2 kinds (4 Hf at a mean 2.18 Å in the crystal)", "method": "Every coupling is calculated by DFT, and not measured, in the plane-wave PAW program VASP 6.6.1 (a patched build), with the tensors as in Szász, Hornos, Marsman and Gali (Phys. Rev. B 88, 075202). Each is under its method's name: the screened hybrid HSE06; DD-PBE0, an unscreened hybrid with a share of 1/ε∞ = 0.212 of exact exchange (with ε∞ from r²SCAN in our DFT code); the meta-GGA r²SCAN; or the GGA PBEsol. With less exact exchange a trapped carrier tends to spread further. The cell has 144 sites, on r²SCAN's lattice from our DFT code, with the Γ point alone, a cutoff of 400 eV and the PAW files C, Hf_sv and O. The starting structure and the spin came from an earlier search over sites, shapes and spins, in r²SCAN and HSE06 in our DFT code. HSE06 relaxed it at that spin, aiming at forces under 0.05 eV/Å. Each method was then made self-consistent at that one structure and spin, from HSE06's orbitals. The contact term includes VASP's perturbative term for the core's polarisation at C and O, which VASP finds with a GGA's potential in every method. It leaves out the frozen core's polarisation at Hf. No quadrupole coupling is given for Hf, as the field gradient there depends too much on the PAW file or on spin–orbit coupling. The calculation is scalar-relativistic, with no spin–orbit coupling, and so has no g shift and no orbital term. It has no vibrations either. Nuclear spins, moments and abundances are from EasySpin's table, after Stone (IAEA INDC(NDS)-0658 and 0650).", "lab_check": "Couplings of a host's own d metal, or of a guest like it, with spin in its d shell are hardly checked, and may be as poor as those of other transition metals. For transition-metal guests' own nuclei, the method missed its check against 28 measured couplings: HSE06's median error in a coupling's size was 39%, with 8 within 30%. DD-PBE0's was 39%, r²SCAN's 51% and PBEsol's 48%. Even the 16 d³ and d⁵ ions of V to Fe, which have little orbital moment, were all too small in size in HSE06, by 30 to 57%. The 5 d⁷ and d⁸ ions of Co, Ni and Cu, whose orbital term is left out, were all too large, by 15 to 216%. For nuclei other than transition-metal guests' own, the method passed its check against 73 measured couplings of 45 centres: HSE06's median error in a coupling's size was 7%, with 65 within 30%. DD-PBE0's was 7%, r²SCAN's 10% and PBEsol's 19%. HSE06's median error in 16 measured quadrupole couplings' sizes was 8%, and 58 of 71 centres had the point group of their source's model. Signs weren't checked, and many of the measured values were read from abstracts or from others' tables. Another 8 measured centres have no finished calculation.", "known_error": "In tests in HSE06 on a few centres, the largest coupling of the atom with the most spin changed by up to 7% in a cell twice as large (5 centres, in SiC, AlN, Si₃N₄ and HfO₂), by up to 3% with a higher cutoff and finer grids (9 centres), and by under 1% when relaxed further (10). In the first two of those tests, weaker couplings changed by up to 11% and 6%. All of those were at the Γ point. For five more centres in smaller cells of InGaZnO₄, In₂O₃ and ZnO, three of them at a mean-value point, the higher cutoff and finer grids changed none by over 4%. In narrower gaps the spin reaches further, and the errors are larger: for Se⁺ in Si, in PBEsol, 512 sites on a mesh changed the nearest Si's coupling by about 20%, and a weaker one by over a factor of two. Each PAW file was tested on a few small radicals or free ions, against all-electron X2C in PySCF in the same functional, with the coupling's operator by our own code. Each isotope below has VASP's error in a for the worst test with s-like spin, and for the worst with pure p or d spin, whose a comes from polarisation alone, where there was such a test. Those errors are percentages of the all-electron HSE06 value, and a positive one lies on the side away from zero. With p or d spin, much of r²SCAN's and PBEsol's difference from HSE06 in a is this error in the core's treatment, so b and the atoms' spins compare the functionals more fairly. The field gradients weren't tested in that way. Quadrupole couplings of B, Zn, Ga, Ge and In may be somewhat off. Searching 61 defects again, with three times the random moves, found a lower state at 7 of their 183 stable charges (4%).", "definitions": "Couplings are for H = S·A·I, with the state's whole spin S, and include the sign of the isotope's magnetic moment. The isotropic part a is the contact term. The axial part b is half of the dipolar principal value of largest size, so an axial tensor has a + 2b along its axis and a − b across it. At g = 2, 28.0 MHz splits a line by 1 mT. Vzz is the electric field gradient's principal value of largest size, and η is |Vxx − Vyy|/|Vzz|. In the methods other than HSE06, b and Vzz are from the principal values whose axes lie nearest to HSE06's. An atom's spin is the net spin, in electrons, of all the space that is nearer to it than to any other atom, so a vacancy's is shared among its neighbours. The parts by angular momentum are those within its PAW sphere, which misses much of a diffuse orbital and can take in some of a neighbour's. Places are in Å from the defect's middle. They and the axes are in the Cartesian frame of the primitive cell below. A small v is a vacancy.", "notes": ["Spin lies in the d shell of Hf. Except in high-spin d⁵ and octahedral d³, the missing orbital term can change its couplings by up to a factor of three, or even their sign.", "In the search for starts this host's cell held electrons even around isovalent Zr, so a weakly held electron may be partly the host's own."], "structure_in_HSE06": {"in_words": "One C lies 0.48 Å from a 4-fold site of O, with 1 C at 1.31 Å, 4 Hf at 2.23 to 2.58 Å and 5 O at 2.70 to 2.88 Å. One C lies 0.79 Å from a 4-fold site of O, with 1 C at 1.31 Å, 4 Hf at 2.26 to 2.86 Å and 5 O at 2.63 to 2.86 Å. Those two atoms are 1.31 Å apart. Of the host's other atoms, these have drawn together: Hf–O from 3.25 to 2.48 Å.", "atoms_as_element_x_y_z_spin": ["C 0.10 0.06 0.64 0.31", "C -0.10 -0.06 -0.64 0.25", "Hf 1.82 -1.13 -0.13 0.12", "Hf -1.38 1.69 0.08 0.10", "Hf 1.25 1.39 2.33 0.01", "Hf -1.42 -0.92 -2.60 0.01", "Hf -1.46 -1.00 2.40 0.01", "O 0.58 2.46 -0.88 0.01", "O -1.94 -1.94 -0.85 0.00", "O -0.50 2.45 1.77 0.03", "O -2.53 0.39 1.18 0.01", "O -2.70 0.45 -1.38 0.03", "O 0.76 -2.71 -0.84 0.02", "O 2.86 0.38 1.12 0.02", "Hf 1.25 1.53 -2.59 0.00", "O 2.61 0.38 -1.42 0.01", "O 0.00 0.04 3.52 0.00", "O -0.51 -2.63 1.67 0.00"]}, "spin_on_all_atoms_by_element": {"HSE06": {"C": 0.55, "Hf": 0.26, "O": 0.19}, "DD-PBE0": {"C": 0.55, "Hf": 0.26, "O": 0.19}, "r²SCAN": {"C": 0.54, "Hf": 0.27, "O": 0.2}, "PBEsol": {"C": 0.5, "Hf": 0.28, "O": 0.22}}, "isotopes": {"¹³C": {"I": "1/2", "γ/2π_MHz/T": 10.708, "natural_abundance_percent": 1.07, "tests_on_radicals": {"with s-like spin": {"all_electron_a_in_HSE06_MHz": 288, "VASP's_error_percent": {"HSE06": 1, "r²SCAN": 9, "PBEsol": 5}}, "with pure p spin": {"all_electron_a_in_HSE06_MHz": 83.2, "VASP's_error_percent": {"HSE06": 5, "r²SCAN": 40, "PBEsol": 19}}, "VASP's_error_in_b_in_HSE06_percent": 3}}, "¹⁷⁷Hf": {"I": "7/2", "γ/2π_MHz/T": 1.728, "Q_barn": 3.37, "natural_abundance_percent": 18.6, "tests_on_radicals": {"with pure d spin": "none", "with s-like spin": {"all_electron_a_in_HSE06_MHz": 511, "VASP's_error_percent": {"HSE06": 10, "r²SCAN": 10, "PBEsol": 12}}, "VASP's_error_in_b_in_HSE06_percent": -7}}, "¹⁷O": {"I": "5/2", "γ/2π_MHz/T": -5.774, "Q_barn": -0.0256, "natural_abundance_percent": 0.038, "tests_on_radicals": {"with s-like spin": {"all_electron_a_in_HSE06_MHz": -275, "VASP's_error_percent": {"HSE06": 3, "r²SCAN": 15, "PBEsol": 6}}, "with pure p spin": {"all_electron_a_in_HSE06_MHz": -58.8, "VASP's_error_percent": {"HSE06": 5, "r²SCAN": 69, "PBEsol": 19}}, "VASP's_error_in_b_in_HSE06_percent": 2}}}, "about_the_shells": "No symmetry was imposed on the runs. The approximate point group has those of the crystal's operations that keep the nearby atoms within 0.07 Å (0.2 Å in a flexible network, if its bonds match), and the main spins and their couplings within 15%, in HSE06 or on a mesh if one was run. Spins and tensors are averaged over it, since the supercell and its k-point often have less symmetry than the defect. Where they split like nuclei by more than that, the group found is too low. A shell is the nuclei of one element that lie about as far from the defect's middle and whose principal values match within about 5% of the largest, by symmetry or by chance. Its values are their mean, and its place, neighbours and axis are those of one of them. Only the defect's own atoms, those with the most spin and the most strongly coupled are given, and none that lies nearly as close to the defect's image in the next cell. The values are for one frozen structure, whose spin can be gathered on fewer atoms than ESR finds. A real centre that hops or tunnels between like distortions shows their average, and one on another of the host's sites may differ.", "approximate_point_group": "C1", "shells": [{"nucleus": "¹³C", "count": 1, "role": "the defect's own and the one with the most spin in HSE06", "place_Å": "0.10 0.06 0.64", "neighbours": "1 C at 1.31 Å and 4 Hf at 2.23 to 2.58 Å", "spin_on_each_atom": {"HSE06": 0.306, "DD-PBE0": 0.303, "r²SCAN": 0.302, "PBEsol": 0.273}, "spin_in_its_sphere_in_HSE06": {"s": 0.006, "p": 0.142}, "isotropic_a_MHz": {"HSE06": 6.41, "DD-PBE0": 5.19, "r²SCAN": 21.0}, "core's_part_of_a_in_HSE06_MHz": -31.0, "axial_b_MHz": {"HSE06": 28.1, "DD-PBE0": 27.8, "r²SCAN": 28.1, "PBEsol": 24.5}, "principal_values_in_HSE06_MHz": [62.6, -21.9, -21.5], "axis_of_b_in_HSE06": "0.79 -0.61 -0.08"}, {"nucleus": "¹³C", "count": 1, "role": "the defect's own", "place_Å": "-0.10 -0.06 -0.64", "from_the_nearest_atom_with_the_most_spin_Å": 1.31, "neighbours": "1 C at 1.31 Å and 4 Hf at 2.26 to 2.86 Å", "spin_on_each_atom": {"HSE06": 0.245, "DD-PBE0": 0.244, "r²SCAN": 0.234, "PBEsol": 0.226}, "spin_in_its_sphere_in_HSE06": {"s": 0.002, "p": 0.102}, "isotropic_a_MHz": {"HSE06": -8.12, "DD-PBE0": -8.53, "PBEsol": -5.02}, "core's_part_of_a_in_HSE06_MHz": -23.1, "axial_b_MHz": {"HSE06": 22.6, "DD-PBE0": 22.4, "r²SCAN": 22.2, "PBEsol": 19.8}, "principal_values_in_HSE06_MHz": [37.1, -32.4, -29.1], "axis_of_b_in_HSE06": "0.73 -0.68 -0.07"}, {"nucleus": "¹⁷⁷Hf", "count": 1, "place_Å": "1.82 -1.13 -0.13", "from_the_nearest_atom_with_the_most_spin_Å": 2.23, "neighbours": "5 O at 2.03 to 2.22 Å and 2 C at 2.23 to 2.26 Å", "spin_on_each_atom": {"HSE06": 0.121, "DD-PBE0": 0.12, "r²SCAN": 0.119, "PBEsol": 0.116}, "spin_in_its_sphere_in_HSE06": {"p": 0.005, "d": 0.108}, "isotropic_a_MHz": {"HSE06": -27.1, "DD-PBE0": -25.5, "r²SCAN": -25.5, "PBEsol": -18.0}, "axial_b_MHz": {"HSE06": 9.56, "DD-PBE0": 9.53, "r²SCAN": 8.92, "PBEsol": 8.92}, "principal_values_in_HSE06_MHz": [-40.5, -32.7, -7.93], "axis_of_b_in_HSE06": "-0.16 0.14 0.98"}, {"nucleus": "¹⁷⁷Hf", "count": 1, "place_Å": "-1.38 1.69 0.08", "from_the_nearest_atom_with_the_most_spin_Å": 2.27, "neighbours": "6 O at 1.97 to 2.48 Å and 2 C at 2.27 to 2.29 Å", "spin_on_each_atom": {"HSE06": 0.099, "DD-PBE0": 0.1, "r²SCAN": 0.1, "PBEsol": 0.103}, "spin_in_its_sphere_in_HSE06": {"p": 0.003, "d": 0.087}, "isotropic_a_MHz": {"HSE06": -21.4, "DD-PBE0": -19.6, "r²SCAN": -22.3, "PBEsol": -9.96}, "axial_b_MHz": {"HSE06": 6.02, "DD-PBE0": 6.01, "r²SCAN": 5.51, "PBEsol": 5.57}, "principal_values_in_HSE06_MHz": [-30.2, -24.6, -9.32], "axis_of_b_in_HSE06": "0.29 -0.06 0.96"}, {"nucleus": "¹⁷O", "count": 1, "place_Å": "-2.70 0.45 -1.38", "from_the_nearest_atom_with_the_most_spin_Å": 3.48, "neighbours": "4 Hf at 2.11 to 2.33 Å", "spin_on_each_atom": {"HSE06": 0.028, "DD-PBE0": 0.028, "r²SCAN": 0.028, "PBEsol": 0.03}, "spin_in_its_sphere_in_HSE06": {"s": 0.002, "p": 0.016}, "isotropic_a_MHz": {"HSE06": -13.5, "DD-PBE0": -13.3, "r²SCAN": -15.0, "PBEsol": -11.3}, "core's_part_of_a_in_HSE06_MHz": 2.61, "axial_b_MHz": {"HSE06": -3.57, "DD-PBE0": -3.6, "r²SCAN": -3.79, "PBEsol": -3.71}, "principal_values_in_HSE06_MHz": [-20.6, -10.0, -9.86], "axis_of_b_in_HSE06": "1.00 -0.05 0.06", "quadrupole_coupling_eQVzz/h_MHz": {"HSE06": -1.29, "DD-PBE0": -1.29, "r²SCAN": -1.33, "PBEsol": -1.26}, "η_in_HSE06": 0.23}, {"nucleus": "¹⁷O", "count": 1, "place_Å": "-0.50 2.45 1.77", "from_the_nearest_atom_with_the_most_spin_Å": 2.7, "neighbours": "3 Hf at 2.05 to 2.12 Å", "spin_on_each_atom": {"HSE06": 0.029, "DD-PBE0": 0.029, "r²SCAN": 0.029, "PBEsol": 0.031}, "spin_in_its_sphere_in_HSE06": {"s": 0.001, "p": 0.016}, "isotropic_a_MHz": {"HSE06": -8.68, "DD-PBE0": -8.47, "r²SCAN": -10.7, "PBEsol": -7.19}, "core's_part_of_a_in_HSE06_MHz": 2.79, "axial_b_MHz": {"HSE06": -4.03, "DD-PBE0": -4.05, "r²SCAN": -4.14, "PBEsol": -4.14}, "principal_values_in_HSE06_MHz": [-16.7, -4.83, -4.47], "axis_of_b_in_HSE06": "-0.40 0.91 0.11", "quadrupole_coupling_eQVzz/h_MHz": {"HSE06": 1.43, "DD-PBE0": 1.39, "r²SCAN": 1.32, "PBEsol": 1.21}, "η_in_HSE06": 0.57}, {"nucleus": "¹⁷⁷Hf", "count": 1, "place_Å": "1.25 1.39 2.33", "from_the_nearest_atom_with_the_most_spin_Å": 2.43, "neighbours": "6 O at 2.02 to 2.26 Å and 1 C at 2.43 Å", "spin_on_each_atom": {"HSE06": 0.006, "DD-PBE0": 0.007, "r²SCAN": 0.007, "PBEsol": 0.012}, "spin_in_its_sphere_in_HSE06": {"d": 0.004}, "isotropic_a_MHz": {"HSE06": -12.2, "DD-PBE0": -11.6, "r²SCAN": -14.3, "PBEsol": -8.14}, "axial_b_MHz": {"HSE06": -0.51, "DD-PBE0": -0.5, "r²SCAN": -0.5, "PBEsol": -0.45}, "principal_values_in_HSE06_MHz": [-13.2, -12.0, -11.3], "axis_of_b_in_HSE06": "0.32 0.38 0.87"}, {"nucleus": "¹⁷O", "count": 1, "place_Å": "2.86 0.38 1.12", "from_the_nearest_atom_with_the_most_spin_Å": 2.82, "neighbours": "4 Hf at 2.12 to 2.26 Å", "spin_on_each_atom": {"HSE06": 0.018, "DD-PBE0": 0.018, "r²SCAN": 0.018, "PBEsol": 0.018}, "spin_in_its_sphere_in_HSE06": {"s": 0.001, "p": 0.01}, "isotropic_a_MHz": {"HSE06": -6.69, "DD-PBE0": -6.55, "r²SCAN": -7.61, "PBEsol": -5.44}, "core's_part_of_a_in_HSE06_MHz": 1.58, "axial_b_MHz": {"HSE06": -2.32, "DD-PBE0": -2.32, "r²SCAN": -2.38, "PBEsol": -2.27}, "principal_values_in_HSE06_MHz": [-11.3, -4.41, -4.33], "axis_of_b_in_HSE06": "0.98 -0.13 -0.15", "quadrupole_coupling_eQVzz/h_MHz": {"HSE06": -1.57, "DD-PBE0": -1.57, "r²SCAN": -1.59, "PBEsol": -1.5}, "η_in_HSE06": 0.46}], "agreement_between_methods": {"about": "Each is against HSE06. The overlap is 1 − Σ|s − s′|/Σ(|s| + |s′|) over all atoms, and is 1 where their spins are the same. The counts and the mean are over the shells above that have a principal value of 5 MHz or more in HSE06, and the mean is of the changes' sizes, in the principal value whose axis lies nearest to that of HSE06's largest. DD-PBE0 has nearly HSE06's share of exact exchange in this host, so their agreement is little test.", "DD-PBE0": {"overlap_of_the_atoms'_spins": 0.99, "shells_with_the_same_sign_of_a": "8 of 8", "same_strongest_shell": true, "mean_change_in_the_largest_principal_value_percent": 3}, "r²SCAN": {"overlap_of_the_atoms'_spins": 0.98, "shells_with_the_same_sign_of_a": "7 of 8", "same_strongest_shell": true, "mean_change_in_the_largest_principal_value_percent": 13}, "PBEsol": {"overlap_of_the_atoms'_spins": 0.94, "shells_with_the_same_sign_of_a": "8 of 8", "same_strongest_shell": true, "mean_change_in_the_largest_principal_value_percent": 18}}, "host_crystal": {"space_group": "Pca2_1", "primitive_cell_Å": ["0.0000 5.0301 0.0000", "0.0000 0.0000 5.0588", "5.2461 0.0000 0.0000"], "supercell_matrix": [[-2, 1, -1], [1, -2, -1], [-1, -2, 1]], "nearest_image_Å": 12.4}, "run_times": ["a rough start in PBEsol or PBEsol+U, an HSE06 relaxation, and the couplings in HSE06 and then in the three other methods, in VASP (144 atoms): 6,690 s on 16 vCPUs (AMD EPYC)."]}